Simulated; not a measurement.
{"formula": "NaNd2IrO6", "space_group": "P2_1/c", "property": "Mössbauer parameters", "of": {"nucleus": "193Ir"}, "method": {"name": "r²SCAN", "program": "our DFT code", "known_error": "These runs use our DFT code's usual PAW data, as the ground state did."}, "notes": ["The hyperfine field rests on the calculated magnetic order, leaves out its orbital and dipolar parts, which can be as large, and isn't given as a value. It has hardly been tested at this nucleus, and may be several times off.", "Spin–orbit coupling is left out, which can move the gradients at and beside Ir. In our tests it moved some heavy elements' by next to nothing, and Bi's in Bi₂Se₃ by over half.", "The gradients are those of the magnetic state, whose order, uneven filling of the orbitals or slight distortion can give a site a gradient or an asymmetry that the structure's symmetry forbids.", "The gradient at Ir depends on how its open d shell is filled, which spin–orbit coupling, left out here, can change. In our tests on four salts of Fe with nearly degenerate d orbitals, the splittings were mostly 1.6 to 3 times too large.", "The remaining notes are on the crystal's structure and ground state.", "Nd is calculated as trivalent, with its 4f electrons held in the core, so their moment and levels are left out. Its PAW file is pslibrary's, regenerated with an added f projector that was set by agreement with VASP.", "r²SCAN can choose the wrong magnetic order, or give one to a crystal that really has none."], "caution": "The crystal's structure or ground state is in some doubt; see the notes after the results.", "values": {"sites": {"Ir": {"isomer_shift_mm_per_s": 0.03, "quadrupole_splitting_mm_per_s": 4.33, "Vzz_1e21_V_per_m2": 28.0, "asymmetry": 0.14, "Vzz_axis": "towards a neighbouring O", "contact_hyperfine_field_T": null}}}, "structure": {"cell": {"a": 5.498, "b": 5.908, "c": 9.518, "beta": 123.13}, "sites": [["Na", "2a", 0, 0, 0], ["Nd", "4e", 0.2245, 0.0736, 0.7441], ["Ir", "2d", 0.5, 0, 0.5], ["O", "4e", 0.1493, 0.1753, 0.4468], ["O", "4e", 0.279, 0.722, 0.438], ["O", "4e", 0.3776, 0.0452, 0.2629]], "relaxed_in": "r²SCAN", "starting_structure": "a measured one from the Crystallography Open Database"}, "ground_state": {"method": "r²SCAN", "program": "our DFT code", "energy_above_hull_meV_per_atom": 0, "magnetic_order_without_4f_moments": "antiferromagnetic"}, "notes_on_the_results": {"notes": ["The parameters are for atoms at rest. Velocities are for the γ ray of 73 keV. The splitting has the sign of eQVzz, for the ground level's tabulated quadrupole moment Q of +751 mb (Stone, IAEA, INDC(NDS)-0833, 2021).", "At Ir the calculation gives a contact hyperfine field of size 63.6 T.", "By Löwdin's projections in our DFT code, Ir's d orbitals hold 6.77 electrons, and dxy + dx²−y² − (dxz + dyz)/2 − dz² is +0.50, with z along the axis of Vzz. These counts move charge from anions to cations, so they compare only between sites with like neighbours, and to about 0.03 electron. A positive imbalance makes Vzz more positive, but uneven p orbitals, which aren't counted, often outweigh it.", "The isomer shift is against Ir metal, from the density at the nucleus by a straight line that is fitted to the measured shifts of 7 sites. So few sites make the known error itself unsure, and five of them are complex ions, which we calculated in salts of our own choice. Any hyperfine field from the 4f moments of Nd is left out.", "The remaining notes are on the crystal's structure and ground state.", "Without a U, the gap in r²SCAN of a compound with moments on an open d shell can be several times too narrow.", "The ground state leaves out spin–orbit coupling, which is strong on Ir, and can change or remove the moments, and with them the order and any gap.", "By the formula's charges, its Ir has four 5d electrons, and in an octahedron spin–orbit coupling usually leaves such an ion with no moment (J = 0). So the real crystal may well have no moments on Ir, and no order of them. In our tests K₂OsBr₆ and Ba₂YIrO₆ kept their moments even with the coupling, though both are really non-magnetic (Warzanowski et al., doi:10.1103/PhysRevB.108.125120, 2023; and Hammerath et al., arXiv:1707.06027, 2017)."]}, "run_times": {"this_property": ["Our DFT code, r²SCAN single point with electric field gradients (40 atoms, 96 k-points, spin-polarised): 2.9 min on 16 vCPUs (Intel Xeon).", "Our DFT code, r²SCAN single point (40 atoms, 96 k-points, spin-polarised): 2.2 min on 16 vCPUs (AMD EPYC).", "Together these used 81 vCPU-minutes."]}}